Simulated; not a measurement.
{"formula": "AuInGa", "space_group": "P4/nmm", "property": "electric field gradients and quadrupole couplings", "method": {"name": "r²SCAN", "program": "dft", "known_error": "These runs use's own PAW data, which differ from the ground state's."}, "notes": ["The gradients are for atoms at rest. Vzz is the tensor's principal value of largest size. A coupling is the size of eQVzz/h, for the isotope's tabulated quadrupole moment Q (Stone, IAEA, INDC(NDS)-0833, 2021).", "Spin–orbit coupling is left out, which can move the gradients at and beside Au and In. In our tests it moved some heavy elements' by next to nothing, and Bi's in Bi₂Se₃ by over half."], "caution": "Some of these results are doubtful; see the notes after them.", "structure": {"origin_choice": 2, "cell": {"a": 4.495, "c": 6.321}, "sites": [["Au", "2c", 0.25, 0.25, 0.2761], ["In", "2a", 0.75, 0.25, 0], ["Ga", "2b", 0.75, 0.25, 0.5]], "relaxed_in": "r²SCAN", "starting_structure": "a calculated one from the Open Quantum Materials Database"}, "values": {"sites": {"Au": {"Vzz_1e21_V_per_m2": 1.47, "asymmetry": 0.0, "Vzz_axis": "along c", "isotope": "197Au", "quadrupole_coupling_size_MHz": 19.5, "highest_NQR_line_MHz": 9.73}, "In": {"Vzz_1e21_V_per_m2": 0.1, "asymmetry": 0.0, "isotope": "115In", "quadrupole_coupling_size_MHz": 1.94, "highest_NQR_line_MHz": 0.324}, "Ga": {"Vzz_1e21_V_per_m2": 0.28, "asymmetry": 0.0, "isotope": "69Ga", "quadrupole_coupling_size_MHz": 1.15, "highest_NQR_line_MHz": 0.574}}}, "ground_state": {"method": "r²SCAN", "program": "dft", "energy_above_hull_meV_per_atom": 16, "magnetic_order": "none"}, "notes_on_the_results": {"notes": ["At Au, a coarser mesh of k-points changes the gradient by 11%.", "By Löwdin's projections in the DFT code, Au's d orbitals hold 9.55 electrons, and dxy + dx²−y² − (dxz + dyz)/2 − dz² is −0.01, with z along the axis of Vzz. These counts move charge from anions to cations, so they compare only between sites with like neighbours, and to about 0.03 electron. A positive imbalance makes Vzz more positive, but uneven p orbitals, which aren't counted, often outweigh it.", "The gradient at Au is less sure than the known error says. Those of linear gold(I) were 11 to 38% too small, and those of square-planar gold(III) up to 1.9 mm/s off, most of all where the measured one is near zero.", "At In and Ga, a coarser mesh of k-points may change the gradient by up to a quarter, or by 0.04 × 10²¹ V/m² where it is small."]}, "run_times": {"this_property": ["r²SCAN single point with electric field gradients (6 atoms, 2,916 k-points): 58 s on 4 vCPUs (Intel Xeon).", "r²SCAN single point with electric field gradients on a coarser k-mesh as a check (6 atoms, 1,372 k-points): 13 s on 4 vCPUs (Intel Xeon).", "r²SCAN single point (6 atoms, 720 k-points): 13 s on 4 vCPUs (AMD EPYC).", "Together these used 5.6 vCPU-minutes."]}}